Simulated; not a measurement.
{"formula": "CuAu2F8", "space_group": "P-1", "property": "one free layer's structure and bands, and the energy to peel it off the crystal", "method": {"name": "r²SCAN+rVV10, with HSE06 for the gap that is marked so", "program": "dft", "known_error": "Layers with moments or a Hubbard U are all but untested against measurement, and in our tests of r²SCAN+rVV10 on others its exfoliation energies lay within the wide scatter of measurements for three crystals and 35% under the one measurement for a fourth, the gaps of 11 monolayers were on average a fifth narrower than tunnelling spectra give on a substrate (which itself narrows them), and the ionisation energies of three dichalcogenides were within 0.15 eV of the usual values on a substrate, so that with the narrow gaps their affinities came out 0.4 to 0.6 eV too large, while wide-gap BN's ionisation energy was 1.5 eV too small. Those tests were all without HSE06."}, "notes": ["Here k is in the reciprocal vectors of the layer's cell.", "The layer's other figures leave out spin–orbit coupling.", "The free layer keeps the order of spins that it has within the crystal, and no other was tried.", "The shortest contact between the crystal's layers is F–F.", "The layer was relaxed with about 14 Å of vacuum between its images, keeping its symmetry, and wasn't tested for distortions or unstable vibrations. Its cell is converged to about 0.3% by its stress, with any steps made between relaxations in fixed cells.", "The space group and the ground state are the bulk crystal's, as are the sizes of the errors in the later notes, though their warnings about the method hold for the layer too.", "The remaining notes are on the crystal's structure and ground state.", "Without a U, the gap in r²SCAN+rVV10 of a compound with moments on an open d shell can be several times too narrow.", "r²SCAN+rVV10 can choose the wrong magnetic order, or give one to a crystal that really has none."], "caution": "Some of these results are doubtful; see the notes after them.", "values": {"exfoliation_energy_meV_per_Å2": 25.6, "exfoliation_energy_meV_per_atom": 66, "layer_band_gap_eV": 1.1, "layer_gap_is_direct": null, "layer_least_direct_gap_within_one_spin_eV": 1.11, "layer_least_direct_gap_at": "Γ", "layer_band_gap_hse06_eV": 3.82, "layer_band_gap_with_spin_orbit_eV": 1.1, "layer_ionisation_energy_eV": 7.66, "layer_electron_affinity_eV": 6.56, "layer_magnetic_order": "ferromagnetic", "layer_net_moment_μB_per_formula_unit": 1.0, "layer_thickness_between_outermost_nuclei_Å": 2.76, "layer_strain_when_freed_percent": {"least": -0.1, "greatest": 0.8}, "layer_spacing_in_the_crystal_Å": 5.09, "shortest_contact_between_layers_Å": 2.66}, "structure": {"free_layer": {"layer_group_in_its_standard_setting": "p-1", "cell": {"a": 5.39, "b": 5.635, "gamma": 108.96}, "columns": ["element", "x", "y", "height_Å", "moment_within_its_sphere_μB"], "atoms": [["Cu", 0.0, 0.0, 0.0, 0.76], ["Au", 0.62, 0.3433, -1.259, 0.01], ["Au", 0.38, 0.6567, 1.259, 0.01], ["F", 0.8587, 0.1427, -1.379, 0.05], ["F", 0.388, 0.5348, -1.311, 0.0], ["F", 0.9104, 0.6499, -1.284, 0.0], ["F", 0.3157, 0.0381, -1.093, 0.04], ["F", 0.6843, 0.9619, 1.093, 0.04], ["F", 0.0896, 0.3502, 1.284, 0.0], ["F", 0.612, 0.4652, 1.311, 0.0], ["F", 0.1413, 0.8573, 1.379, 0.05]], "relaxed_in": "r²SCAN+rVV10"}, "bulk_crystal": {"cell": {"a": 5.362, "b": 5.16, "c": 5.606, "alpha": 84.06, "beta": 71.53, "gamma": 81.27}, "sites": [["Cu", "1a", 0, 0, 0], ["Au", "2i", 0.3525, 0.2544, 0.3249], ["F", "2i", 0.0626, 0.2495, 0.6335], ["F", "2i", 0.1114, 0.2735, 0.1198], ["F", "2i", 0.341, 0.7752, 0.981], ["F", "2i", 0.4089, 0.7532, 0.4833]], "relaxed_in": "r²SCAN+rVV10", "starting_structure": "a calculated one from the Alexandria database"}}, "ground_state": {"method": "r²SCAN+rVV10", "program": "dft", "energy_above_hull_meV_per_atom": 15, "magnetic_order": "ferromagnetic", "kind_of_order_is_decided_in_this_method": false}, "notes_on_the_results": {"notes": ["The layer's gap comes out indirect, with its valence top at k = (0.5, −0.5) and its conduction bottom at Γ, but by under 0.1 eV, too little for the method to settle.", "In HSE06, by the DFT code, at the same positions and without spin–orbit coupling, the layer's gap is 3.82 eV. The crystal's gap in HSE06 is 3.58 eV.", "In the DFT code's r²SCAN+rVV10, the layer's gap is 1.10 eV with spin–orbit coupling and 1.10 eV without. The run with the coupling was started with the spins along the layer's normal.", "The remaining notes are on the crystal's structure and ground state.", "The crystal lies 15 meV per atom above another structure of this formula, one built by analogy with a form of AgAu₂F₈, in space group P2_1/c.", "The magnetic order is undecided, since the lowest states are too close to rank with confidence.", "The gap depends on the order: in r²SCAN+rVV10 and on the same k-points, another state, with opposed spins and no net moment, has a gap that is 0.07 eV wider."]}, "run_times": {"this_property": ["r²SCAN+rVV10 single point, 5 runs (11 atoms, spin-polarised): from 5 s to 8 s (both of those: 120 k-points) on 16 vCPUs (AMD EPYC), summing to 35 s.", "r²SCAN+rVV10 relaxation in a fixed cell, 5 runs (11 atoms, 20 k-points, spin-polarised, cell with vacuum): from 13 s (6 steps) to 16 s (7 steps) on 16 vCPUs (AMD EPYC), summing to 69 s.", "r²SCAN+rVV10 single point with band energies, 5 runs (11 atoms, spin-polarised, cell with vacuum): from 12 s (20 k-points, bands at 25 k-points) to 21 s (20 k-points, bands at 69 k-points) on 16 vCPUs (AMD EPYC), summing to 78 s.", "HSE06 single point with band energies, 2 runs (11 atoms, spin-polarised): 39 s (16 k-points, bands at 1 k-point, cell with vacuum) and 42 s (48 k-points, bands at 3 k-points) on 16 vCPUs (AMD EPYC).", "r²SCAN+rVV10+SOC single point with band energies (11 atoms, 16 k-points, bands at 15 k-points, cell with vacuum): 19 s on 16 vCPUs (AMD EPYC).", "Together these used 75 vCPU-minutes."]}}